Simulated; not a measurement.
{"formula": "TiNiSb", "space_group": "F-43m", "property": "relaxed structure and ground state", "method": {"name": "vdW-DF2", "program": "VASP 6.6.1", "in_general": "The crystal is relaxed with density functional theory in VASP, a plane-wave PAW code, using vdW-DF2, a nonlocal van der Waals functional, with spin. DFT starts from a learned potential's guess (PET-MAD or PET-OMat) where that lies near the starting structure, and from the starting structure too where the guess goes far. A few collinear magnetic orders are tried wherever a moment survives, and the relaxation keeps the starting symmetry unless such an order lowers it. All this is at 0 K, for perfectly ordered crystals, without zero-point energy, spin–orbit coupling or a Hubbard U. VASP gives the energies, forces and stresses, and our own optimiser moves the atoms and the cell, with the stress corrected for the finite cutoff."}, "structure": {"cell": {"a": 6.11}, "sites": [["Ti", "4a", 0, 0, 0], ["Ni", "4c", 0.25, 0.25, 0.25], ["Sb", "4b", 0.5, 0.5, 0.5]], "relaxed_in": "vdW-DF2", "starting_structure": "a measured one from the Crystallography Open Database", "before_relaxation": {"space_group": "F-43m", "cell": {"a": 5.878}, "sites": [["Ti", "4a", 0, 0, 0], ["Ni", "4c", 0.25, 0.25, 0.25], ["Sb", "4b", 0.5, 0.5, 0.5]]}}, "values": {"volume_Å3_per_atom": 19.01, "density_g_per_cm3": 6.65, "formation_energy_eV_per_atom": -0.33, "band_gap_eV": 0.0, "magnetic_order": "none"}, "measured": ["Measured at an unlisted temperature: a = 5.878 Å (Acta Physica Polonica, A 44, 147, 1973; COD 1539550). The relaxed volume is 12.3% larger."], "notes_on_the_results": {"notes": ["Relaxed TiNiSb: space group F-43m, 3 atoms in the primitive cell, 19.01 Å³ per atom, 6.65 g/cm³", "Neighbours: Ti has 4 Ni at 2.65 Å and 6 Sb at 3.06 Å. Ni has 4 Sb at 2.65 Å and 4 Ti at 2.65 Å. Sb has 4 Ni at 2.65 Å and 6 Ti at 3.06 Å.", "Formation energy: −0.330 eV per atom, from hcp Ti (space group P6_3/mmc), ferromagnetic fcc Ni (space group Fm-3m) and rhombohedral Sb (space group R-3m).", "Magnetism: no moments.", "No state is clearly lower than this one, of those found from six collinear starts. On the structure relaxed from parallel spins, rougher runs with fewer k-points give the states these energies in meV per Ti, by the share of Ti–Ti pairs that are opposed: half at 4.32 Å (0.2 μB on Ti), −1.4; no moments, 0. With each relaxed and with the full k-points, the lowest of them lies 1.6 meV per Ti below this state, which is too little to count.", "Band gap (vdW-DF2): none, so it is a metal. The density of states at the Fermi level, averaged over about 0.1 eV, is 1.29 per eV per atom."]}, "run_times": {"this_calculation": ["VASP, vdW-DF2 single point, 13 runs: from 23 s (3 atoms, 8×8×8 k-mesh, light settings) to 6.1 min (6 atoms, 1,372 k-points, spin-polarised) on 16 vCPUs, summing to 20 min.", "The learned potential PET-OMat, finite-difference Hessian to precondition DFT's relaxation, 4 runs (3 atoms): 8 to 13 s each on 4 vCPUs (AMD EPYC), summing to 39 s.", "VASP, vdW-DF2 relaxation, 4 runs (3 atoms): from 1.7 min (7×7×7 k-mesh, spin-polarised, 3 steps) to 4.0 min (14×14×14 k-mesh, 5 steps) on 16 vCPUs, summing to 9.8 min.", "VASP, vdW-DF2 single point with band energies (3 atoms, 9×9×9 k-mesh, bands at 72 k-points): 29 s on 16 vCPUs (AMD EPYC).", "Together these used 8.0 vCPU-hours."]}}